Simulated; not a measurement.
{"formula": "Rb3CaCe3S8", "space_group": "R-3m", "property": "Bader charges", "method": {"name": "r²SCAN+rVV10, with Bader's analysis of the density", "program": "our DFT code", "known_error": "In our tests on over 100 crystals, our DFT code's and VASP's mean charges of an element differed by 0.01 e in the median, and by about 0.3 e at most, in perchlorates, where our DFT code's match a calculation with all the electrons."}, "notes": ["A Bader charge is not an oxidation state: in a salt it's usually smaller, and in an alloy it also counts how the atoms share the space.", "Our own script averages the atoms' charges, and gives any maximum of the density on a bond between two like atoms of a non-metal or metalloid to those atoms.", "Electrons between the atoms, as in an electride, count as an atom's unless the density has a maximum there.", "The remaining notes are on the crystal's structure and ground state.", "r²SCAN leaves the 4f electron of trivalent Ce at the Fermi level, which can make an insulator a metal. A partly filled 4f shell has several states in r²SCAN, and a calculation can end in one that is up to 0.1 eV per atom above the lowest.", "r²SCAN+rVV10 can give a metal moments that are too large, or that the real one lacks, and can choose the wrong order."], "caution": "The crystal's structure or ground state is in some doubt; see the notes after the results.", "values": {"mean_charges_e": {"Rb": 0.82, "Ca": 1.51, "Ce": 1.97, "S": -1.23}, "mean_basin_volumes_Å3": {"Rb": 28.8, "Ca": 13.4, "Ce": 19.1, "S": 34.7}}, "structure": {"cell": {"a": 8.235, "c": 22.874}, "sites": [["Rb", "9d", 0.5, 0, 0.5], ["Ca", "3a", 0, 0, 0], ["Ce", "9e", 0.5, 0, 0], ["S", "6c", 0, 0, 0.2678], ["S", "18h", 0.1619, 0.8381, 0.6034]], "relaxed_in": "r²SCAN+rVV10", "starting_structure": "a calculated one from the Alexandria database"}, "ground_state": {"method": "r²SCAN+rVV10", "program": "our DFT code", "energy_above_hull_meV_per_atom": 48, "magnetic_order": "ferromagnetic", "kind_of_order_is_decided_in_this_method": false}, "notes_on_the_results": {"notes": ["The basins leave out 3% of the cell, where the density is under 0.001 electrons per bohr³.", "The remaining notes are on the crystal's structure and ground state.", "The magnetic order is undecided, since the lowest states are too close to rank with confidence.", "The ground state's Fermi level lies less than 0.1 eV above a gap of about 1.0 eV, with 1 electron between them for every 15 atoms, and less than 0.1 eV below a gap of about 0.4 eV, with 2 holes between them for every 15 atoms."]}, "run_times": {"this_property": ["Our DFT code, r²SCAN+rVV10 single point with Bader charges (15 atoms, 256 k-points, spin-polarised): 69 s on 16 vCPUs (Intel Xeon)."]}}